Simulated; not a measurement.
{"formula": "Cs2NaAlF6", "space_group": "R-3m", "property": "phonon spectrum", "method": {"name": "harmonic phonons by finite displacements in r²SCAN", "program": "The DFT code for the forces and phonopy 4.13 for the interpolation, with our own scripts for the force constants and sums", "known_error": "In our tests of r²SCAN on insulators without moments, the highest optical frequency at Γ, without any longitudinal shift, was typically 1.3% from the measured one (91 crystals) and the entropy at 298 K 1.2% (62), with nine in ten within about 6 and 4%, but one soft polar mode was 30% too low."}, "notes": ["The force constants are from frozen waves at 4 distinct wavevectors, on a superlattice that is at least 12 Å across.", "The LO–TO splitting is from Born charges and ε∞ found by perturbation theory with r²SCAN.", "The optical frequencies at Γ are without the shift of the longitudinal modes.", "The sums over the modes are given whether or not the crystal survives to each temperature, and leave out anharmonicity and thermal expansion.", "An instability between the calculated wavevectors could be missed, as could a weak one to a uniform strain.", "The Debye temperature is that of a Debye spectrum with the same mean frequency, and can lie far from the usual one, which rests on the sound waves.", "The dispersion's lines are in the reciprocal axes of the conventional cell, and run from Γ up to the wave that doubles the primitive cell. A point with * is interpolated, which is least sure for the lowest branches, and can make a real mode imaginary. At ζ = 0 the longitudinal modes have their shift for that direction.", "Wavevectors q are in the reciprocal axes of the conventional cell.", "The remaining notes are on the crystal's structure and ground state.", "The gap of a halide in r²SCAN is typically 25 to 35% too narrow, by our tests."], "caution": "The crystal's structure or ground state is in some doubt; see the notes after the results.", "values": {"has_imaginary_modes": false, "highest_frequency_cm-1": 636, "optical_frequencies_at_gamma_cm-1": [58, 58, 58, 58, 62, 68, 81, 82, 82, 96, 104, 104, 104, 104, 112, 121, 124, 124, 138, 138, 151, 195, 195, 198, 198, 204, 208, 208, 220, 229, 241, 248, 248, 304, 304, 306, 314, 314, 350, 368, 368, 368, 368, 371, 371, 377, 379, 379, 411, 520, 524, 543, 543, 557, 558, 558, 624], "highest_longitudinal_frequency_at_gamma_cm-1": 636, "frequencies_at_zone_boundary_cm-1": {"q = (0, 0, 3/2)": [33, 33, 35, 35, 57, 60, 66, 68, 68, 71, 82, 82, 103, 103, 103, 103, 113, 120, 122, 124, 124, 136, 141, 141, 191, 191, 199, 199, 204, 209, 209, 220, 245, 247, 247, 268, 304, 304, 311, 315, 315, 348, 367, 367, 370, 370, 370, 370, 379, 379, 382, 415, 521, 522, 544, 544, 557, 557, 605, 636], "q = (1/2, 0, 1/2)": [53, 54, 57, 62, 62, 62, 66, 72, 74, 74, 84, 91, 101, 101, 104, 113, 118, 122, 125, 127, 130, 137, 139, 147, 190, 193, 195, 197, 210, 210, 210, 227, 228, 243, 247, 249, 299, 301, 315, 319, 328, 341, 368, 369, 370, 377, 377, 381, 381, 384, 399, 415, 520, 521, 545, 546, 557, 584, 590, 593], "q = (0, 1/2, 1)": [53, 54, 55, 58, 61, 65, 65, 71, 71, 76, 79, 93, 96, 103, 104, 113, 114, 120, 125, 127, 139, 139, 144, 149, 186, 189, 197, 200, 208, 210, 212, 225, 227, 242, 248, 250, 297, 301, 314, 316, 333, 340, 367, 369, 371, 371, 381, 386, 387, 391, 393, 409, 521, 522, 540, 544, 558, 565, 594, 610]}, "dispersion_cm-1": {"(ζ, 0, 0)": {"ζ = 0": [0, 0, 0, 58, 58, 58, 58, 62, 68, 81, 82, 82, 96, 103, 103, 104, 112, 112, 121, 124, 138, 138, 142, 151, 195, 198, 198, 204, 205, 208, 220, 227, 229, 241, 248, 248, 304, 304, 306, 314, 314, 350, 368, 368, 368, 371, 371, 373, 377, 379, 385, 411, 520, 524, 543, 554, 557, 558, 616, 624], "ζ = 3/4*": [41, 42, 49, 54, 60, 63, 65, 68, 72, 78, 80, 82, 100, 101, 104, 110, 115, 117, 122, 126, 126, 141, 142, 145, 189, 192, 198, 205, 207, 210, 211, 223, 231, 247, 249, 251, 301, 303, 312, 315, 322, 342, 367, 369, 371, 373, 375, 379, 380, 384, 392, 412, 521, 522, 545, 551, 557, 564, 598, 616], "ζ = 3/2": [53, 54, 55, 58, 61, 65, 65, 71, 71, 76, 79, 93, 96, 103, 104, 113, 114, 120, 125, 127, 139, 139, 144, 149, 186, 189, 197, 200, 208, 210, 212, 225, 227, 242, 248, 250, 297, 301, 314, 316, 333, 340, 367, 369, 371, 371, 381, 386, 387, 391, 393, 409, 521, 522, 540, 544, 558, 565, 594, 610]}, "(ζ, ζ, 0)": {"ζ = 0": [0, 0, 0, 58, 58, 58, 58, 62, 68, 81, 82, 82, 96, 103, 103, 104, 112, 112, 121, 124, 138, 138, 142, 151, 195, 198, 198, 204, 205, 208, 220, 227, 229, 241, 248, 248, 304, 304, 306, 314, 314, 350, 368, 368, 368, 371, 371, 373, 377, 379, 385, 411, 520, 524, 543, 554, 557, 558, 616, 624], "ζ = 1/3*": [53, 54, 59, 63, 66, 66, 68, 70, 71, 76, 76, 92, 97, 108, 110, 114, 123, 123, 126, 129, 131, 135, 140, 141, 187, 189, 195, 197, 210, 211, 211, 226, 229, 242, 248, 248, 297, 308, 308, 322, 324, 339, 371, 374, 374, 376, 379, 381, 384, 390, 391, 411, 520, 521, 540, 558, 561, 579, 579, 594], "ζ = 1/2": [53, 54, 55, 58, 61, 65, 65, 71, 71, 76, 79, 93, 96, 103, 104, 113, 114, 120, 125, 127, 139, 139, 144, 149, 186, 189, 197, 200, 208, 210, 212, 225, 227, 242, 248, 250, 297, 301, 314, 316, 333, 340, 367, 369, 371, 371, 381, 386, 387, 391, 393, 409, 521, 522, 540, 544, 558, 565, 594, 610]}, "(0, 0, ζ)": {"ζ = 0": [0, 0, 0, 58, 58, 58, 58, 62, 70, 81, 82, 82, 103, 103, 104, 104, 112, 118, 121, 124, 124, 138, 138, 154, 195, 195, 198, 198, 204, 208, 208, 220, 229, 248, 248, 280, 304, 304, 306, 314, 314, 350, 368, 368, 368, 368, 371, 371, 379, 379, 381, 415, 520, 524, 543, 543, 558, 558, 605, 636], "ζ = 3/4*": [18, 18, 34, 48, 48, 62, 65, 65, 69, 78, 82, 82, 103, 103, 104, 104, 113, 119, 120, 124, 124, 140, 140, 145, 193, 193, 199, 199, 204, 208, 208, 220, 236, 247, 247, 275, 304, 304, 309, 314, 314, 349, 367, 367, 369, 369, 371, 371, 379, 379, 382, 415, 520, 523, 544, 544, 558, 558, 605, 636], "ζ = 3/2": [33, 33, 35, 35, 57, 60, 66, 68, 68, 71, 82, 82, 103, 103, 103, 103, 113, 120, 122, 124, 124, 136, 141, 141, 191, 191, 199, 199, 204, 209, 209, 220, 245, 247, 247, 268, 304, 304, 311, 315, 315, 348, 367, 367, 370, 370, 370, 370, 379, 379, 382, 415, 521, 522, 544, 544, 557, 557, 605, 636]}}, "density_of_states": {"bin_width_cm-1": 40, "percent_of_modes": [1, 17, 11, 11, 5, 10, 5, 7, 3, 15, 2, 0, 0, 8, 3, 2]}, "mean_frequency_cm-1": 250, "mean_frequency_by_element_cm-1": {"Cs": 72, "Na": 203, "Al": 450, "F": 284}, "debye_temperature_of_the_mean_frequency_K": 480, "widest_gap_cm-1": 105, "branch_groups": [{"branches": 24, "range_cm-1": [0, 154], "kinetic_energy_percent": {"Cs": 50, "F": 42}}, {"branches": 12, "range_cm-1": [186, 280], "kinetic_energy_percent": {"F": 57, "Na": 42}}, {"branches": 6, "range_cm-1": [297, 350], "kinetic_energy_percent": {"F": 98}}, {"branches": 9, "range_cm-1": [367, 399], "kinetic_energy_percent": {"F": 90}}, {"branches": 1, "range_cm-1": [409, 415], "kinetic_energy_percent": {"F": 88, "Al": 12}}, {"branches": 2, "range_cm-1": [520, 524], "kinetic_energy_percent": {"F": 99}}, {"branches": 6, "range_cm-1": [540, 636], "kinetic_energy_percent": {"Al": 65, "F": 35}}], "zero_point_energy_meV_per_atom": 46.5, "vibrational_free_energy_meV_per_atom": {"50 K": 46, "100 K": 42, "200 K": 27, "298 K": 2, "600 K": -115, "1000 K": -327}, "vibrational_entropy_J_per_K_mol_atoms": {"50 K": 3.5, "100 K": 9.7, "200 K": 20.4, "298 K": 28.5, "600 K": 44.5, "1000 K": 56.9}, "isochoric_heat_capacity_J_per_K_mol_atoms": {"50 K": 6.2, "100 K": 12.0, "200 K": 18.6, "298 K": 21.4, "600 K": 23.9, "1000 K": 24.6}, "isochoric_specific_heat_at_298_K_J_per_g_K": 0.499, "mean_on_site_force_constant_N_per_m": {"Cs": 46, "Na": 60, "Al": 375, "F": 112}, "rms_displacement_along_one_axis_at_298_K_Å": {"Cs": 0.12, "Na": 0.115, "Al": 0.093, "F": 0.121}, "rms_displacement_along_one_axis_at_0_K_Å": {"Cs": 0.044, "Na": 0.064, "Al": 0.047, "F": 0.066}, "rms_displacement_by_axis_at_298_K_Å": {"Cs": {"c": 0.127, "perpendicular to c": 0.116}, "Na": {"c": 0.107, "perpendicular to c": 0.118}, "Al": {"c": 0.091, "perpendicular to c": 0.093}, "F": {"c": 0.121, "perpendicular to c": 0.121}}}, "structure": {"cell": {"a": 6.168, "c": 29.746}, "sites": [["Cs", "6c", 0, 0, 0.128], ["Cs", "6c", 0, 0, 0.2808], ["Na", "6c", 0, 0, 0.402], ["Al", "3a", 0, 0, 0], ["Al", "3b", 0, 0, 0.5], ["F", "18h", 0.1368, 0.8632, 0.4635], ["F", "18h", 0.1411, 0.8589, 0.035]], "relaxed_in": "r²SCAN", "starting_structure": "a measured one from the Crystallography Open Database"}, "ground_state": {"method": "r²SCAN", "program": "dft", "energy_above_hull_meV_per_atom": 0, "magnetic_order": "none"}, "notes_on_the_results": {"notes": ["The zone's boundary is listed only where a wave doubles the cell. The softest mode there has 71% of its kinetic energy on Cs and 22% on F, and moves the atoms mostly perpendicular to c.", "The remaining notes are on the crystal's structure and ground state.", "Learned potentials relaxed some other structures of this formula and put them higher, and DFT didn't calculate them, so one may still be lower."]}, "run_times": {"this_property": ["r²SCAN single point, 19 runs (20 atoms, 32 k-points): 17 to 32 s each on 4 vCPUs (AMD EPYC), summing to 7.4 min.", "r²SCAN single point, 46 runs (40 atoms, 16 k-points): 11 to 19 s each on 16 vCPUs (AMD EPYC), summing to 11 min.", "r²SCAN DFPT permittivity and Born charges with their ground state (20 atoms, 32 k-points, further k-points of its own for the field's response): 13 s on 16 vCPUs (AMD EPYC).", "phonopy, phonon spectrum and thermal properties from given force constants (20 atoms): 5 s on 4 vCPUs (AMD EPYC).", "phonopy, phonon density of states from given force constants (20 atoms): 4 s on 4 vCPUs (AMD EPYC).", "phonopy, phonon dispersion from given force constants (20 atoms): 2 s on 4 vCPUs (AMD EPYC).", "Together these used 3.6 vCPU-hours."]}}